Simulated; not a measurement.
{"formula": "Ca11Al14O32", "space_group": "C2", "property": "piezoelectric response", "method": {"name": "r²SCAN, from the Berry phases and stresses of strained cells, the Born charges and the vibrations at Γ, at 0 K", "program": "dft", "known_error": "In our tests of r²SCAN on three crystals like wurtzite, d₃₃ was 2 to 20% from the measured one, and a soft crystal's coefficients, or those whose electrons' and atoms' parts largely cancel, can be much further off."}, "notes": ["The coefficients are the independent ones of one domain, in Voigt's notation, with x along a and y in the plane of a and b. e is for a held strain, and d for a free crystal. Both change sign in the inverted crystal.", "The remaining notes are on the crystal's structure and ground state.", "The gap in r²SCAN is typically 20 to 30% too narrow, by our tests."], "structure": {"cell": {"a": 16.972, "b": 11.986, "c": 11.945, "beta": 134.74}, "sites": [["Ca", "2a", 0, 0, 0], ["Ca", "2a", 0, 0.4742, 0], ["Ca", "2b", 0, 0.7275, 0.5], ["Ca", "4c", 0.1124, 0.8637, 0.8609], ["Ca", "4c", 0.1338, 0.3558, 0.3882], ["Ca", "4c", 0.2477, 0.1111, 0.6321], ["Ca", "4c", 0.2499, 0.6098, 0.8871], ["Al", "2a", 0, 0.7359, 0], ["Al", "2b", 0, 0.9886, 0.5], ["Al", "4c", 0.017, 0.5936, 0.2498], ["Al", "4c", 0.0176, 0.1269, 0.2868], ["Al", "4c", 0.1255, 0.3592, 0.8735], ["Al", "4c", 0.2263, 0.8772, 0.2124], ["Al", "4c", 0.2325, 0.8434, 0.7496], ["Al", "4c", 0.2492, 0.6098, 0.6251], ["O", "4c", 0.0325, 0.2602, 0.7382], ["O", "4c", 0.0434, 0.4652, 0.8492], ["O", "4c", 0.0556, 0.6449, 0.1548], ["O", "4c", 0.0622, 0.0582, 0.4525], ["O", "4c", 0.0644, 0.6787, 0.748], ["O", "4c", 0.0683, 0.0458, 0.8844], ["O", "4c", 0.0948, 0.8274, 0.034], ["O", "4c", 0.1008, 0.8968, 0.6555], ["O", "4c", 0.1475, 0.5534, 0.436], ["O", "4c", 0.1497, 0.1633, 0.3613], ["O", "4c", 0.1805, 0.4235, 0.2456], ["O", "4c", 0.1918, 0.0145, 0.2232], ["O", "4c", 0.1926, 0.7106, 0.6571], ["O", "4c", 0.2148, 0.4128, 0.8607], ["O", "4c", 0.2174, 0.3052, 0.0659], ["O", "4c", 0.2189, 0.2957, 0.6302]], "relaxed_in": "r²SCAN", "starting_structure": "a calculated one from the Materials Project"}, "values": {"largest_longitudinal_e_C_per_m2": 0.21, "largest_longitudinal_d_pC_per_N": 2.2, "largest_shear_d_pC_per_N": 3.9, "size_of_hydrostatic_d_pC_per_N": 0.1, "largest_longitudinal_g_mV_m_per_N": 38.8, "largest_thickness_coupling_k2_percent": 0.5, "largest_shear_thickness_coupling_k2_percent": 1.4, "largest_clamped_film_e31f_C_per_m2": 0.24, "largest_harvesting_figure_GPa": 1.1, "e_C_per_m2": {"e14": -0.01, "e16": 0.17, "e21": 0.14, "e22": 0.1, "e23": -0.2, "e25": 0.0, "e34": -0.19, "e36": -0.01}, "d_pC_per_N": {"d14": -0.4, "d16": 3.5, "d21": 1.4, "d22": 0.7, "d23": -2.0, "d25": 0.0, "d34": -3.9, "d36": -0.1}, "elastic_constants_GPa": {"C11": 161, "C12": 64.7, "C13": 68.3, "C22": 173, "C23": 58.9, "C33": 165, "C44": 49.2, "C55": 54.7, "C66": 49.6, "C15": 2.7, "C25": -0.7, "C35": 0.3, "C46": 2.1}}, "ground_state": {"method": "r²SCAN", "program": "dft", "energy_above_hull_meV_per_atom": 14, "magnetic_order": "none"}, "notes_on_the_results": {"notes": ["The longitudinal e is largest in size along (x, y, z) = (0.00, 0.53, 0.85), at −0.21 C/m². Of that, +0.12 comes from the electrons with the atoms held, and −0.33 from the atoms' shifts.", "A plate's most nearly longitudinal thickness vibration has a coupling k² of up to 0.5%, with the plate's normal along (x, y, z) = (0.78, 0.63, −0.03). Along it, the static permittivity with the cell held is 6.0, and the stiffness against stretching is 164 GPa. A shear thickness vibration's k² is up to 1.4%, with the normal along (x, y, z) = (0.02, 0.00, 1.00). Its motion is along (x, y, z) = (0.00, 1.00, 0.00), with an e of 0.19 C/m² in size and a stiffness at zero field of 49.3 GPa. The static permittivity along that normal is 6.3.", "In a film that its substrate holds in the plane, the transverse coefficient e₃₁,f, which is the charge on its faces for a stretch in the plane, is up to 0.24 C/m² in size, with the film's normal along (x, y, z) = (−0.14, 0.46, 0.87). With that normal, e₃₁,f is +0.24 C/m² for a stretch along (x, y, z) = (−0.30, 0.82, −0.48), against +0.13 for one across that. Of the +0.24, −0.13 comes from the electrons with the atoms held, and +0.37 from the atoms' shifts. The harvesting figure e₃₁,f²/ε is up to 1.1 GPa, with the normal along (x, y, z) = (−0.16, 0.46, 0.87), where the film's relative permittivity is 6.2.", "In size, the largest longitudinal d is 2.2 pC/N, along (x, y, z) = (0.00, 0.54, 0.84). The largest voltage coefficient g of a plate with electrodes on its faces, which is d over the free crystal's permittivity, both along its normal, is 38.8 mV m/N, along (x, y, z) = (0.00, 0.54, 0.84). The largest shear coefficient of any cut is 3.9 pC/N in size, with the field along (x, y, z) = (0.03, 0.00, 1.00), and the shear in a plane that contains the field. The hydrostatic coefficient, which is the polarisation that an equal pressure on all sides gives, is 0.1 pC/N in size. For a field along the polar axis, in whichever sense gives the larger result, the least of the three principal strain coefficients is −1.4 pC/N."]}, "run_times": {"this_property": ["r²SCAN DFPT Γ-point phonons, permittivity and Born charges with their ground state (57 atoms, 16 k-points, further k-points of its own for the field's response): 6.4 min on 16 vCPUs (AMD EPYC).", "r²SCAN single point with Berry-phase polarisation, 9 runs (57 atoms, 3×3×3 k-mesh): 17 to 55 s each on 16 vCPUs, summing to 4.2 min.", "Together these used 2.8 vCPU-hours."]}}